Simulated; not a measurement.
{"formula": "NaGd2CuS4", "space_group": "Cmcm", "property": "relaxed structure and formation energy", "method": {"name": "r²SCAN", "program": "dft", "known_error": "On compounds other than oxides and halides in our tests, it missed measured formation enthalpies by 0.06 eV per atom and volumes by 1.6% on average. Its competing phases and elements may have used any of our builds. Put on one zero, their energies agreed within 0.13 meV per atom in nine of ten, but about one magnetic run in fifty ended in another state."}, "notes": ["A learned potential took the relaxation's first steps, and DFT finished it. No distortion of lower symmetry was looked for, except any that an order of spins or orbitals brings, so the crystal may be unstable against one.", "The hull is built from a list of measured and predicted phases of these elements, in the same method. Most of those were relaxed by a learned potential and then loosely by DFT, which in a few left the potential's cell as it was.", "In our tests the cohesive energies of 22 transition metals missed by 0.4 eV per atom on average, and a compound carries its elements' errors in proportion.", "A label such as S1 counts that element's sites, in the structure's order.", "Our list of phases has no other structure of this formula, so none was compared.", "The gap in r²SCAN is typically 20 to 30% too narrow, by our tests.", "r²SCAN can choose the wrong magnetic order, or give one to a crystal that really has none."], "values": {"formation_energy_eV_per_atom": -1.835, "energy_above_hull_meV_per_atom": 9, "cohesive_energy_eV_per_atom": 4.94, "band_gap_eV": 1.19, "gap_is_direct": false, "least_direct_gap_eV": 1.24, "density_g_per_cm3": 4.95, "volume_Å3_per_atom": 22.19, "magnetic_order": "antiferromagnetic", "kind_of_order_is_decided_in_this_method": true, "net_moment_μB_per_formula_unit": 0.0, "dimensions_of_bonding": 3, "is_polar": false, "nearest_neighbours_Å": {"Cu–S": 2.32, "Gd–S": 2.73, "Na–S": 2.97}, "neighbours": {"Na": "6 S (2 at 2.97 and 4 at 3.12 Å) [NaS₆ trigonal prism; 2 more S at 3.73 Å]", "Gd": "6 S at 2.73 to 2.80 Å and 2 Cu at 3.23 Å [GdS₆ octahedron, angles 87 to 94°]", "Cu": "4 S (2 at 2.32 and 2 at 2.37 Å) and 4 Gd at 3.23 Å [CuS₄ tetrahedron, angles 103 to 112°]", "S1": "4 Gd at 2.79 Å", "S2": "2 Cu at 2.37 Å (112° apart), 2 Gd at 2.73 Å and 2 Na at 2.97 Å", "S3": "1 Cu at 2.32 Å, 3 Gd (2 at 2.74 and 1 at 2.80 Å) and 2 Na at 3.12 Å"}, "shortest_distances_of_other_pairs_Å": {"Na–Cu": 3.54, "Na–Na": 3.94, "Gd–Gd": 3.94, "Cu–Cu": 3.94}, "lowest_mixture_of_other_formulas": [{"formula": "GdCuS2", "space_group": "P2_1/c", "share_of_atoms": 0.5, "formation_energy_eV_per_atom": -1.59, "structure_is_from": "the Materials Project"}, {"formula": "NaGdS2", "space_group": "R-3m", "share_of_atoms": 0.5, "formation_energy_eV_per_atom": -2.098, "structure_is_from": "the Materials Project"}], "energy_above_that_mixture_meV_per_atom": 9}, "structure": {"cell": {"a": 3.936, "b": 13.148, "c": 13.721}, "sites": [["Na", "4c", 0, 0.1105, 0.25], ["Gd", "8f", 0, 0.3653, 0.0649], ["Cu", "4c", 0, 0.8411, 0.25], ["S", "4a", 0, 0, 0], ["S", "4c", 0, 0.4412, 0.25], ["S", "8f", 0, 0.2686, 0.6171]], "relaxed_in": "r²SCAN", "before_relaxation": {"source": "a calculated one, made by putting other elements into a structure from the Materials Project or the Crystallography Open Database and relaxing it with the learned potential PET-OMat", "space_group": "Cmcm", "cell": {"a": 3.951, "b": 13.292, "c": 13.728}, "sites": [["Na", "4c", 0, 0.11, 0.25], ["Gd", "8f", 0, 0.366, 0.0642], ["Cu", "4c", 0, 0.8424, 0.25], ["S", "4a", 0, 0, 0], ["S", "4c", 0, 0.4418, 0.25], ["S", "8f", 0, 0.2666, 0.6162]]}}, "notes_on_the_results": {"notes": ["Through its 6 S, Na shares faces with 2 Na, edges with 2 Gd and 3 Cu, and corners with 12 Gd and 2 Cu. Through its 6 S, Gd shares edges with 1 Na, 5 Gd and 2 Cu, and corners with 6 Na, 3 Gd (Gd–S–Gd 137 to 180°) and 1 Cu. Through its 4 S, Cu shares edges with 3 Na and 4 Gd, and corners with 2 Na, 2 Gd and 2 Cu (Cu–S–Cu 112°).", "The formation energy is relative to bcc Na, ferromagnetic hcp Gd, fcc Cu and orthorhombic S₈.", "The band gap is indirect, from Γ to the zone-boundary point k = (0, 1, 0). The least direct gap lies at the zone-boundary point k = (0, 1, 0). Here k is in the reciprocal axes of the conventional cell."]}, "run_times": {"relaxation_and_ground_state": ["The learned potential PET-OMat, first guess at the structure, which DFT may not use (16 atoms): 8 s on 4 vCPUs (AMD EPYC).", "r²SCAN single point, 3 runs (16 atoms, spin-polarised): from 15 s (24 k-points) to 44 s (180 k-points) on 4 vCPUs, summing to 98 s.", "r²SCAN single point, 2 runs (16 atoms, 180 k-points, spin-polarised): 24 to 48 s each on 16 vCPUs (AMD EPYC).", "r²SCAN relaxation (16 atoms, 80 k-points, spin-polarised, 5 steps): 2.3 min on 4 vCPUs (Intel Xeon Platinum 8259CL).", "r²SCAN single point, 14 runs (spin-polarised, light settings): from 9 s (16 atoms, 80 k-points) to 62 s (32 atoms, 40 k-points) on 16 vCPUs, summing to 6.6 min.", "r²SCAN single point with band energies, 2 runs (16 atoms, 180 k-points, spin-polarised): 87 s (bands at 21 k-points) and 2.8 min (bands at 82 k-points) on 4 vCPUs (Intel Xeon 6975P-C).", "r²SCAN single point with band energies (16 atoms, 180 k-points, bands at 10 k-points, spin-polarised): 31 s on 16 vCPUs (AMD EPYC).", "Together these used 2.8 vCPU-hours."]}}